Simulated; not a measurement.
{"case": "As in place of Ge at the interface of PdGe(001) on Ge(111)", "method": "The results below are calculated by density functional theory, and not measured. Each follows the name of its functional. The learned potential PET-MAD relaxed 263 starting structures. From its lowest, undistorted sites and displacements of the best, r²SCAN in our DFT code (PAW, 500 eV, Gaussian smearing of 0.1 eV) relaxed 33 to 0.02 eV/Å on a shifted 3×2 k-mesh, and gave the listed sites' values on 6×4. The slab has a dipole correction. Its two ends are held, at the distance that PET-MAD's relaxation or else the clean cell gave, unless r²SCAN's stress across it was over 0.3 GPa and so reset that. HSE06, also in our DFT code, ran on the whole cell at r²SCAN's structures. Its value is its difference from r²SCAN on 2×1, added to r²SCAN's. Taking that on 2×1 with another shift instead moves the energies and shifts that are given by up to 0.04 eV. For 3 of HSE06's sites our DFT code warned that a state with a gap or unpaired electrons might lie lower, which wasn't pursued. Band edges are the bulk crystal's in the same functional, placed in the cell by the potential at its atoms. A site has spin only where a moment is given. Nothing has spin–orbit coupling.", "check_against_measurements": "This method failed its check against measurements: r²SCAN missed 14 segregation and partition energies at silicides and germanides by 0.46 eV (root mean square), against 0.28 eV for guessing zero, though nearly all of those rest on one study each and about half weren't at equilibrium. Its shifts at the lowest site missed 22 measured changes in the effective barrier, mostly at unknown densities of dopant, by 0.26 eV, against 0.29 eV for guessing no change, and had the right sign for only 11 of the 15 that were 0.1 eV or more. No measurement tested the segregation energy from the semiconductor's interior, which site is lowest, the barriers themselves, or any value in HSE06 or at the lower density.", "numerical_checks": "In 24 cases at contacts, r²SCAN single points in VASP came within 0.08 eV of our DFT code's for one segregation energy each and any shift, and a finer k-mesh moved those by up to 0.04 eV. A longer search found no lower site for that energy but for a form of Se in Si that only a dense sheet can take. A slab thinner by a fifth moved four dopants' energies at one contact by up to 0.07 eV from the semiconductor's interior and 0.13 eV from the metal's.", "limits": "This is one ordered interface at 0 K, with one dopant atom in each cell. It has no steps, dislocations, vacancies, clusters or second phases, which can dominate a real sample, and nothing tests whether so much of the dopant would dissolve.", "interface": "Calculated figures here are r²SCAN's, unless another method is named. PdGe (MnP type, space group Pnma, with a = 5.78, b = 3.56 and c = 6.28 Å before straining) is laid with its (001) face on Ge(111), and its [1 0 0] direction along the semiconductor's [1 −1 0]. The semiconductor has r²SCAN's own lattice, and the contact is strained to fit it, by +4.2% along that direction and −2.3% across it. That leaves it under a mean tension of 1.7 GPa, which a relaxed film lacks. That stress lowers a dopant's energy inside the contact by about 0.05 eV for each 5 Å³ that it adds, and does the opposite for one that shrinks the crystal. This orientation was picked because it fits a small cell, and needn't be the one in which a real film grows. The Ge ends in a plane of 6 Ge. The next plane has 6 Ge, and the one over it 4 Pd. At the interface, 2 Ge lie off the contact's own sites, and are counted with it. The bonds from the semiconductor to the contact, up to 1.2 times the sum of the covalent radii, are 6 Ge–Ge of 2.43 to 2.52 Å. The slab has 30 Å of the semiconductor under 15 Å of the contact. The contact's far face is held on the strained crystal's sites, and is bare. Hydrogen closes every bond of the semiconductor's far face. The learned potential PET-MAD searched over where each crystal ends and how the two lie, with single atoms of Pd and Ge added or removed, and r²SCAN relaxed 10 of its lowest structures. The lowest of those was taken. Short anneals with that potential then found no lower arrangement of the same atoms. The search may have missed a lower structure, and kept only abrupt ones, so any mixing or further reaction of the two crystals is left out. The structure wasn't compared with a measured one.", "definitions": "The segregation energy is that of the cell with As on the lowest site found at the interface, less that with it on the lowest found in one side's interior, both in place of Ge. It is negative where the dopant prefers the interface, which reaches from about 4.8 Å under the boundary to 4.1 Å over it. The boundary is the height at which Ge, below, meets PdGe. The energies in sites count from that lowest site at the interface. Every cell is neutral and has one dopant, so in an interior too the dopants form a sheet. Its carriers can pass to the other side, 1 to 2 nm away, so that reference isn't a bulk crystal's at a set Fermi level. The shift is the doped cell's barrier for electrons less the clean cell's, from the electrostatic potential at the deep atoms of each side, so that it includes any band bending in the first 1 to 2 nm. The barrier for holes changes by as much the other way. A barrier lies between the Fermi level and a band edge of bulk Ge, and is negative where the Fermi level is in that band. As was also tried in place of Pd or as an interstitial, with DFT only where the potential put that near the lowest. Sites that replace different atoms are compared at the chemical potentials that the crystals Ge and PdGe set.", "warnings": ["HSE06 had a coarse k-mesh here, on which other contacts' shifts were up to about 0.1 eV off.", "There is no value at a lower density, so how far the results are from a lone dopant's is untested.", "Some of these results are doubtful; see the notes after them."], "dopant_density_in_1e14_per_cm2": 1.2, "segregation_energy_eV": {"from the interior of Ge": {"r2SCAN": -1.02, "HSE06": -1.01}, "from the interior of PdGe": {"r2SCAN": -0.57, "HSE06": -0.6}}, "electron_barrier_shift_eV": {"r2SCAN": 0.09, "HSE06": 0.11}, "lowest_site_at_the_interface": {"relaxed_in": "r2SCAN", "place": "the first atomic layer of PdGe", "sort": "in place of Ge", "height_over_the_boundary_A": 0.8, "neighbours": "2 Ge at 2.39 to 2.50 Å and 2 Pd at 2.51 Å", "replaces_atom": 135, "moved_off_that_site_A": 0.6, "largest_move_of_another_atom_A": 0.8}, "partition_energy_eV": {"inside PdGe less inside Ge": {"r2SCAN": -0.45, "HSE06": -0.41}}, "barriers_eV": {"r2SCAN": {"clean": {"for electrons": 0.23, "for holes": 0.12}, "doped": {"for electrons": 0.32, "for holes": 0.03}}, "HSE06": {"clean": {"for electrons": 0.46, "for holes": 0.29}, "doped": {"for electrons": 0.57, "for holes": 0.18}}}, "sites": [{"relaxed_in": "r2SCAN", "place": "the interior of Ge", "sort": "in place of Ge", "height_over_the_boundary_A": -15.1, "neighbours": "4 Ge at 2.51 to 2.52 Å", "replaces_atom": 47, "counts_as_the_interface": false, "energy_eV": {"r2SCAN": 1.02, "HSE06": 1.01}, "raises_the_upper_ends_levels_against_the_lowers_by_eV": {"r2SCAN": 0.51}}, {"relaxed_in": "r2SCAN", "place": "the sixth atomic layer of Ge", "sort": "in place of Ge", "height_over_the_boundary_A": -8.6, "neighbours": "4 Ge at 2.50 to 2.51 Å", "replaces_atom": 81, "counts_as_the_interface": false, "energy_eV": {"r2SCAN": 0.87}, "raises_the_upper_ends_levels_against_the_lowers_by_eV": {"r2SCAN": 0.45}}, {"relaxed_in": "r2SCAN", "place": "the third atomic layer of Ge", "sort": "in place of Ge", "height_over_the_boundary_A": -4.6, "neighbours": "4 Ge at 2.48 to 2.50 Å", "replaces_atom": 104, "counts_as_the_interface": true, "energy_eV": {"r2SCAN": 0.65, "HSE06": 0.56}, "electron_barrier_shift_eV": {"r2SCAN": -0.34, "HSE06": -0.42}}, {"relaxed_in": "r2SCAN", "place": "the first atomic layer of Ge", "sort": "in place of Ge", "height_over_the_boundary_A": -1.4, "neighbours": "4 Ge at 2.47 to 2.50 Å", "replaces_atom": 118, "counts_as_the_interface": true, "energy_eV": {"r2SCAN": 0.41}, "electron_barrier_shift_eV": {"r2SCAN": -0.13}}, {"relaxed_in": "r2SCAN", "place": "the first atomic layer of PdGe", "sort": "in place of Ge", "height_over_the_boundary_A": 0.8, "neighbours": "2 Ge at 2.39 to 2.50 Å and 2 Pd at 2.51 Å", "replaces_atom": 135, "moved_off_that_site_A": 0.6, "largest_move_of_another_atom_A": 0.8, "counts_as_the_interface": true, "energy_eV": {"r2SCAN": 0.0, "HSE06": 0.0}, "electron_barrier_shift_eV": {"r2SCAN": 0.09, "HSE06": 0.11}}, {"relaxed_in": "r2SCAN", "place": "the first atomic layer of PdGe", "sort": "in place of Ge", "height_over_the_boundary_A": 1.0, "neighbours": "1 Ge at 2.42 Å and 4 Pd at 2.56 to 2.67 Å", "replaces_atom": 142, "counts_as_the_interface": true, "energy_eV": {"r2SCAN": 0.36}, "electron_barrier_shift_eV": {"r2SCAN": 0.0}}, {"relaxed_in": "r2SCAN", "place": "the first atomic layer of PdGe", "sort": "in place of Ge", "height_over_the_boundary_A": 1.3, "neighbours": "1 Ge at 2.49 Å and 4 Pd at 2.54 to 2.63 Å", "replaces_atom": 129, "counts_as_the_interface": true, "energy_eV": {"r2SCAN": 0.38}, "electron_barrier_shift_eV": {"r2SCAN": -0.03}}, {"relaxed_in": "r2SCAN", "place": "the interior of PdGe", "sort": "in place of Ge", "height_over_the_boundary_A": 9.7, "neighbours": "6 Pd at 2.55 to 2.64 Å", "replaces_atom": 158, "counts_as_the_interface": false, "energy_eV": {"r2SCAN": 0.57, "HSE06": 0.6}}, {"relaxed_in": "r2SCAN", "place": "the interior of PdGe", "sort": "in place of Ge", "height_over_the_boundary_A": 9.8, "neighbours": "6 Pd at 2.54 to 2.66 Å", "replaces_atom": 172, "counts_as_the_interface": false, "energy_eV": {"r2SCAN": 0.6}}], "change_in_an_electrons_potential_energy": {"about": "In r²SCAN, with the dopant on that lowest site: the median over the other atoms in slices of 4 Å, against the deep atoms of Ge.", "height_over_the_boundary_A": [-30, -26, -21, -18, -15, -10, -6, -2, 2, 6, 10, 14], "eV": [0.0, 0.0, 0.0, 0.0, 0.0, 0.0, 0.01, 0.02, 0.0, -0.07, -0.09, -0.09]}, "structures": {"about": "Cartesian positions in Å, both relaxed in r²SCAN. The doped one has the lowest site at the interface, and began from PET-MAD's relaxed structure. Atoms count from 1.", "cell": [[0.0, 6.9508, 0.0], [-12.0391, 0.0, 0.0], [0.0, 0.0, 61.9986]], "boundary_z": 39.52, "held_atoms": [1, 2, 7, 8, 13, 14, 19, 20, 25, 26, 31, 32, 37, 38, 39, 40, 41, 42, 160, 161, 163, 166, 174, 175, 177, 180, 188, 189, 191, 194, 202, 203, 205, 208], "clean": ["Ge -2.014 3.483 8.041", "Ge -0.007 4.641 8.821", "Ge -0.005 4.642 11.269", "Ge -10.038 5.800 12.089", "Ge -10.036 5.800 14.545", "Ge -8.030 0.006 15.365", "Ge -4.020 0.008 8.041", "Ge -2.014 1.166 8.821", "Ge -2.012 1.167 11.270", "Ge -0.005 2.324 12.089", "Ge -0.004 2.324 14.545", "Ge -10.036 3.482 15.365", "Ge -10.040 3.483 8.041", "Ge -8.033 4.641 8.821", "Ge -8.031 4.642 11.269", "Ge -6.025 5.800 12.089", "Ge -6.023 5.800 14.545", "Ge -4.017 0.006 15.365", "Ge -0.007 0.008 8.041", "Ge -10.040 1.166 8.821", "Ge -10.038 1.167 11.269", "Ge -8.031 2.324 12.089", "Ge -8.030 2.324 14.545", "Ge -6.023 3.482 15.365", "Ge -6.027 3.483 8.041", "Ge -4.020 4.642 8.821", "Ge -4.018 4.642 11.269", "Ge -2.012 5.800 12.089", "Ge -2.010 5.800 14.545", "Ge -0.004 0.006 15.365", "Ge -8.033 0.007 8.041", "Ge -6.027 1.166 8.821", "Ge -6.025 1.167 11.269", "Ge -4.018 2.324 12.089", "Ge -4.017 2.324 14.545", "Ge -2.010 3.482 15.365", "H -2.014 3.483 6.500", "H -4.020 0.008 6.500", "H -10.039 3.483 6.500", "H -0.007 0.008 6.500", "H -6.027 3.483 6.500", "H -8.033 0.007 6.500", "Ge -8.028 0.006 17.822", "Ge -6.021 1.164 18.643", "Ge -6.020 1.164 21.101", "Ge -4.014 2.322 21.922", "Ge -4.012 2.322 24.380", "Ge -2.004 3.479 25.197", "Ge -2.002 3.479 27.654", "Ge 0.004 4.634 28.481", "Ge 0.005 4.631 30.941", "Ge -10.038 5.798 31.770", "Ge -10.035 3.482 17.822", "Ge -8.028 4.639 18.643", "Ge -8.027 4.640 21.101", "Ge -6.019 5.796 21.921", "Ge -6.018 5.796 24.379", "Ge -4.011 0.004 25.200", "Ge -4.010 0.004 27.658", "Ge -2.006 1.165 28.481", "Ge -2.007 1.168 30.941", "Ge 0.013 2.306 31.756", "Ge -4.015 0.006 17.822", "Ge -2.009 1.164 18.643", "Ge -2.007 1.164 21.101", "Ge 0.000 2.321 21.921", "Ge 0.002 2.321 24.379", "Ge -10.031 3.479 25.200", "Ge -10.029 3.479 27.658", "Ge -8.026 4.641 28.481", "Ge -8.027 4.643 30.941", "Ge -6.006 5.782 31.756", "Ge -6.022 3.482 17.823", "Ge -4.015 4.639 18.642", "Ge -4.013 4.639 21.100", "Ge -2.007 5.797 21.920", "Ge -2.005 5.797 24.378", "Ge 0.000 0.003 25.202", "Ge 0.001 0.003 27.662", "Ge -10.027 1.159 28.473", "Ge -10.024 1.157 30.930", "Ge -8.020 2.324 31.745", "Ge -0.002 0.006 17.823", "Ge -10.034 1.164 18.642", "Ge -10.033 1.164 21.100", "Ge -8.026 2.322 21.920", "Ge -8.025 2.322 24.378", "Ge -6.019 3.479 25.202", "Ge -6.019 3.478 27.662", "Ge -4.008 4.635 28.473", "Ge -4.005 4.633 30.930", "Ge -2.001 5.800 31.745", "Ge -2.008 3.482 17.822", "Ge -0.002 4.639 18.643", "Ge 0.000 4.639 21.101", "Ge -10.033 5.797 21.922", "Ge -10.032 5.797 24.380", "Ge -8.024 0.004 25.197", "Ge -8.021 0.004 27.654", "Ge -6.016 1.159 28.481", "Ge -6.014 1.156 30.941", "Ge -4.019 2.323 31.770", "Ge -10.044 5.800 34.237", "Ge -8.002 0.001 34.972", "Ge -7.972 0.006 37.406", "Ge -6.016 1.117 38.404", "Ge -12.019 2.297 34.216", "Ge -10.020 3.476 35.035", "Ge -10.028 3.510 37.502", "Ge -8.069 4.721 38.389", "Ge -5.999 5.772 34.216", "Ge -4.001 0.001 35.035", "Ge -4.008 0.034 37.502", "Ge -2.049 1.245 38.389", "Ge -8.020 2.326 34.199", "Ge -6.042 3.467 35.100", "Ge -6.059 3.470 37.604", "Ge -3.971 4.622 38.174", "Ge -2.001 5.801 34.199", "Ge -0.023 -0.009 35.100", "Ge -0.039 -0.006 37.604", "Ge -9.991 1.147 38.174", "Ge -4.024 2.325 34.237", "Ge -1.983 3.477 34.972", "Ge -1.953 3.481 37.406", "Ge 0.004 4.593 38.404", "Pd -9.516 3.121 41.665", "Pd -7.870 0.491 42.195", "Ge -11.780 4.125 40.841", "Ge -10.158 1.315 43.276", "Pd -0.222 4.978 44.608", "Ge -9.840 4.219 43.993", "Pd -6.009 5.166 41.631", "Pd -4.597 2.411 42.196", "Ge -8.404 5.219 40.841", "Ge -7.149 3.073 42.799", "Pd -9.184 6.589 44.766", "Ge -6.809 5.960 43.988", "Pd 0.010 1.691 41.631", "Pd -10.616 5.886 42.196", "Ge -2.385 1.743 40.841", "Ge -9.845 0.797 40.574", "Ge -1.129 6.548 42.799", "Pd -3.165 3.113 44.766", "Ge -0.790 2.484 43.988", "Pd -3.496 6.597 41.665", "Pd -1.851 3.966 42.195", "Ge -5.760 0.649 40.841", "Ge -3.826 4.272 40.574", "Ge -4.138 4.790 43.276", "Pd -6.241 1.503 44.608", "Ge -3.820 0.743 43.993", "Pd -9.246 3.227 47.820", "Pd -7.772 0.627 48.549", "Pd -10.771 2.369 45.487", "Ge -11.709 4.006 47.106", "Ge -8.276 1.598 46.153", "Ge -10.190 1.365 49.270", "Pd -0.208 4.934 50.957", "Pd -9.267 3.209 54.044", "Pd -7.762 0.603 54.763", "Pd -10.760 2.326 51.637", "Ge -11.702 3.952 53.309", "Ge -9.830 4.197 50.207", "Ge -8.318 1.592 52.444", "Ge -10.197 1.346 55.499", "Pd -6.258 4.959 47.825", "Pd -4.731 2.373 48.552", "Pd -7.732 4.061 45.392", "Ge -8.663 5.679 47.114", "Ge -5.317 3.310 46.161", "Ge -7.171 3.092 49.279", "Pd -9.252 6.681 50.957", "Pd -6.257 4.947 54.044", "Pd -4.752 2.340 54.763", "Pd -7.749 4.072 51.629", "Ge -8.692 5.690 53.309", "Ge -6.825 5.946 50.207", "Ge -5.311 3.329 52.445", "Ge -7.188 3.083 55.499", "Pd -0.239 1.483 47.824", "Pd -10.751 5.848 48.552", "Pd -1.713 0.586 45.392", "Ge -2.644 2.203 47.114", "Ge -11.337 6.785 46.161", "Ge -1.151 6.567 49.279", "Pd -3.232 3.205 50.957", "Pd -0.237 1.471 54.044", "Pd -10.772 5.816 54.763", "Pd -1.729 0.596 51.629", "Ge -2.673 2.215 53.309", "Ge -0.805 2.470 50.207", "Ge -11.331 6.804 52.445", "Ge -1.168 6.559 55.499", "Pd -3.227 6.702 47.820", "Pd -1.753 4.102 48.549", "Pd -4.751 5.844 45.487", "Ge -5.689 0.531 47.106", "Ge -2.257 5.074 46.153", "Ge -4.170 4.841 49.270", "Pd -6.227 1.458 50.957", "Pd -3.247 6.685 54.044", "Pd -1.742 4.078 54.763", "Pd -4.740 5.801 51.637", "Ge -5.683 0.477 53.309", "Ge -3.811 0.721 50.207", "Ge -2.298 5.068 52.444", "Ge -4.178 4.821 55.499"], "doped": ["Ge -2.014 3.483 8.014", "Ge -0.007 4.641 8.794", "Ge 0.007 4.623 11.241", "Ge -10.024 5.778 12.059", "Ge -10.012 5.762 14.513", "Ge -8.004 -0.033 15.331", "Ge -4.020 0.008 8.014", "Ge -2.014 1.166 8.794", "Ge -2.000 1.148 11.241", "Ge 0.009 2.303 12.059", "Ge 0.021 2.287 14.513", "Ge -10.010 3.442 15.331", "Ge -10.040 3.483 8.014", "Ge -8.033 4.641 8.794", "Ge -8.019 4.623 11.241", "Ge -6.011 5.778 12.059", "Ge -5.999 5.762 14.513", "Ge -3.991 -0.033 15.332", "Ge -0.007 0.008 8.014", "Ge -10.040 1.166 8.794", "Ge -10.026 1.148 11.241", "Ge -8.017 2.303 12.059", "Ge -8.005 2.287 14.513", "Ge -5.997 3.442 15.331", "Ge -6.027 3.483 8.014", "Ge -4.020 4.642 8.794", "Ge -4.006 4.623 11.241", "Ge -1.998 5.778 12.059", "Ge -1.986 5.762 14.513", "Ge 0.022 -0.033 15.332", "Ge -8.033 0.007 8.014", "Ge -6.027 1.166 8.794", "Ge -6.013 1.148 11.241", "Ge -4.004 2.303 12.059", "Ge -3.992 2.287 14.513", "Ge -1.984 3.442 15.331", "H -2.014 3.483 6.473", "H -4.020 0.008 6.473", "H -10.039 3.483 6.473", "H -0.007 0.008 6.473", "H -6.027 3.483 6.473", "H -8.033 0.007 6.473", "Ge -7.991 -0.049 17.787", "Ge -5.983 1.106 18.607", "Ge -5.971 1.090 21.063", "Ge -3.964 2.246 21.883", "Ge -3.952 2.230 24.340", "Ge -1.942 3.384 25.155", "Ge -1.929 3.366 27.611", "Ge 0.077 4.520 28.438", "Ge 0.087 4.499 30.898", "Ge -9.961 5.661 31.739", "Ge -9.998 3.426 17.787", "Ge -7.990 4.581 18.605", "Ge -7.977 4.565 21.061", "Ge -5.970 5.719 21.880", "Ge -5.957 5.703 24.336", "Ge -3.950 -0.092 25.153", "Ge -3.937 -0.109 27.608", "Ge -1.928 1.044 28.421", "Ge -1.914 1.024 30.874", "Ge 0.091 2.169 31.700", "Ge -3.978 -0.049 17.788", "Ge -1.970 1.106 18.607", "Ge -1.958 1.090 21.064", "Ge 0.051 2.245 21.882", "Ge 0.064 2.228 24.339", "Ge -9.968 3.384 25.161", "Ge -9.956 3.367 27.620", "Ge -7.952 4.532 28.439", "Ge -7.943 4.523 30.899", "Ge -5.916 5.658 31.711", "Ge -5.985 3.426 17.787", "Ge -3.977 4.581 18.605", "Ge -3.965 4.565 21.061", "Ge -1.956 5.720 21.880", "Ge -1.944 5.704 24.335", "Ge 0.065 -0.094 25.154", "Ge 0.077 -0.113 27.609", "Ge -9.955 1.042 28.429", "Ge -9.943 1.022 30.885", "Ge -7.937 2.197 31.679", "Ge 0.035 -0.049 17.788", "Ge -9.996 1.106 18.607", "Ge -9.984 1.090 21.063", "Ge -7.976 2.246 21.882", "Ge -7.963 2.230 24.339", "Ge -5.957 3.386 25.164", "Ge -5.945 3.371 27.624", "Ge -3.930 4.524 28.433", "Ge -3.912 4.507 30.890", "Ge -1.909 5.668 31.721", "Ge -1.972 3.426 17.787", "Ge 0.036 4.581 18.606", "Ge 0.049 4.565 21.062", "Ge -9.982 5.719 21.881", "Ge -9.969 5.703 24.337", "Ge -7.961 -0.091 25.153", "Ge -7.948 -0.105 27.608", "Ge -5.940 1.046 28.433", "Ge -5.925 1.030 30.890", "Ge -3.911 2.184 31.696", "Ge -9.963 5.640 34.212", "Ge -7.918 -0.135 34.892", "Ge -7.909 -0.145 37.313", "Ge -5.940 0.939 38.325", "Ge -11.935 2.141 34.155", "Ge -9.945 3.293 34.984", "Ge -9.932 3.273 37.450", "Ge -7.883 4.467 38.014", "Ge -5.897 5.634 34.170", "Ge -3.896 -0.137 35.001", "Ge -3.900 -0.115 37.478", "Ge -1.951 1.102 38.414", "Ge -7.928 2.186 34.123", "Ge -5.903 3.295 34.964", "Ge -5.863 3.250 37.425", "Ge -3.851 4.476 38.129", "Ge -1.891 5.659 34.187", "Ge 0.081 -0.139 35.102", "Ge 0.095 -0.143 37.627", "Ge -9.858 0.948 38.346", "Ge -3.889 2.169 34.150", "Ge -1.875 3.329 34.956", "Ge -1.821 3.332 37.405", "Ge 0.148 4.449 38.393", "Pd -9.435 3.131 41.677", "Pd -7.751 0.743 42.359", "Ge -11.633 4.094 40.854", "Ge -10.177 1.341 43.140", "Pd -0.303 5.003 44.671", "Ge -9.888 4.279 43.926", "Pd -6.009 5.100 41.637", "Pd -4.695 2.350 42.217", "As -8.149 4.833 40.358", "Ge -7.153 3.148 42.918", "Pd -9.232 6.665 44.737", "Ge -6.839 5.993 43.973", "Pd -0.132 1.736 41.690", "Pd -10.954 5.979 42.350", "Ge -2.484 1.835 40.837", "Ge -9.421 0.017 40.633", "Ge -1.281 6.622 42.870", "Pd -3.199 3.138 44.770", "Ge -0.820 2.540 43.990", "Pd -3.550 6.609 41.621", "Pd -1.815 4.080 42.212", "Ge -5.819 0.555 40.795", "Ge -3.843 4.209 40.555", "Ge -4.157 4.794 43.257", "Pd -6.225 1.541 44.704", "Ge -3.851 0.749 43.999", "Pd -9.292 3.251 47.813", "Pd -7.793 0.646 48.551", "Pd -10.767 2.387 45.428", "Ge -11.733 4.018 47.079", "Ge -8.320 1.635 46.149", "Ge -10.210 1.376 49.269", "Pd -0.222 4.950 50.963", "Pd -9.267 3.209 54.044", "Pd -7.762 0.603 54.763", "Pd -10.770 2.329 51.632", "Ge -11.702 3.952 53.309", "Ge -9.848 4.211 50.204", "Ge -8.324 1.596 52.449", "Ge -10.197 1.346 55.499", "Pd -6.291 5.000 47.839", "Pd -4.759 2.396 48.582", "Pd -7.775 4.097 45.405", "Ge -8.709 5.717 47.096", "Ge -5.331 3.366 46.193", "Ge -7.203 3.110 49.271", "Pd -9.259 6.695 50.961", "Pd -6.257 4.947 54.044", "Pd -4.752 2.340 54.763", "Pd -7.762 4.074 51.626", "Ge -8.692 5.690 53.309", "Ge -6.842 5.959 50.212", "Ge -5.315 3.330 52.445", "Ge -7.187 3.083 55.499", "Pd -0.253 1.519 47.808", "Pd -10.785 5.860 48.555", "Pd -1.751 0.624 45.393", "Ge -2.675 2.240 47.130", "Ge -11.359 6.829 46.149", "Ge -1.161 6.593 49.274", "Pd -3.236 3.216 50.964", "Pd -0.237 1.471 54.044", "Pd -10.772 5.816 54.763", "Pd -1.731 0.605 51.627", "Ge -2.673 2.215 53.309", "Ge -0.811 2.480 50.203", "Ge -11.332 6.805 52.446", "Ge -1.168 6.559 55.499", "Pd -3.257 6.737 47.833", "Pd -1.757 4.129 48.569", "Pd -4.782 5.860 45.493", "Ge -5.702 0.558 47.119", "Ge -2.316 5.093 46.188", "Ge -4.186 4.857 49.279", "Pd -6.254 1.474 50.960", "Pd -3.247 6.685 54.044", "Pd -1.742 4.078 54.763", "Pd -4.752 5.808 51.636", "Ge -5.683 0.477 53.309", "Ge -3.826 0.739 50.221", "Ge -2.303 5.075 52.444", "Ge -4.178 4.821 55.499"]}, "notes_on_the_results": {"warnings": ["In r²SCAN the Fermi level of the doped cell lies at or past a band edge of Ge. Carriers then limit the shift, which depends on the method's gap and the slab's thickness.", "In r²SCAN a site about halfway to the interior of Ge differs from the like site there by −0.15 eV, so that reference depends on its depth or its neighbours."]}, "run_times": ["r²SCAN relaxation in our DFT code (208 atoms): 1,014 s on 16 vCPUs (AMD EPYC).", "search of the dopant's sites with the learned potential PET-MAD (208 atoms): 639 s on 16 vCPUs (Intel Xeon).", "r²SCAN relaxation in our DFT code, 36 runs (208 to 209 atoms): 402 to 1,086 s each on 32 vCPUs (AMD EPYC, Intel Xeon).", "r²SCAN single point in our DFT code, 12 runs (2 to 208 atoms): 5 to 224 s each on 16 vCPUs (AMD EPYC).", "r²SCAN single point in our DFT code, 13 runs (208 atoms): 253 to 459 s each on 32 vCPUs (AMD EPYC, Intel Xeon).", "HSE06 single point in our DFT code, 10 runs (208 atoms): 276 to 411 s each on 32 vCPUs (AMD EPYC).", "r²SCAN band edges of a bulk crystal in our DFT code, 2 runs (2 atoms): 6 to 7 s each on 16 vCPUs (AMD EPYC).", "HSE06 band edges of a bulk crystal in our DFT code (2 atoms): 9 s on 16 vCPUs (AMD EPYC)."]}